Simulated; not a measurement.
{"material": "amorphous Ge₂₃Sb₂₂Sn₈Se₄₇", "family": "selector and phase-change alloys", "design": {"base": "Se", "second": "Sn", "second_percent": 8, "third": "Sb", "third_percent": 22, "fourth": "Ge", "fourth_percent": 23}, "nominal_atomic_percent": {"Ge": 23.0, "Sb": 22.0, "Se": 47.0, "Sn": 8.0}, "method": "One cell of this glass, which learned potentials quenched from the melt and DFT then relaxed. One cell's values scatter about the glass's. The melts were cooled under a load, which was chosen to bring six trial glasses near their measured densities. So fast a quench leaves more disorder than a real glass has, and the composition may really crystallise or unmix. VASP then calculated the cells in r²SCAN+rVV10 at one k-point, without spin. A cell counts as relaxed if no force is over 0.15 eV/Å. A learned potential proposes how the ions follow a strain or a field, and directions in which it slides are pinned. That can leave one cell's modulus a fifth too high. The moduli are Voigt's averages, an upper bound. Neighbours are counted within 0.4 Å of the sum of their covalent radii but not across four-membered rings, and their means are over the atoms. The mean bond length averages each kind of bond's median. The formation energy is from the elements' crystals and molecules, whose runs had their own cutoff and k-meshes, with no correction. The electrons' responses are plain r²SCAN's. The spectrum is of independent electrons on a finer mesh, with the empty bands raised by HSE06's shift. Tauc's line is fitted where α is 100,000 to 400,000 per cm. The index is at 1550 nm, from that spectrum alone. The index leaves out the defects' absorption, below the Tauc gap or under 0.25 eV in r²SCAN. A nearly gapless cell's index can be a fifth from the others'.", "check_against_measurements": {"summary": "Against measurements on chalcogenide films and glasses, this method's mean error, and its root-mean-square error in a change, were: density 3% low and 4% (32 cases, and 1 with no value); Young's modulus 14% low and 20% (32 cases); index 7% high and 11% (18 cases); dielectric constant κ 4% high and 24% (8 cases, and 2 with no value); Tauc gap 22% low and 29% (27 cases). Over amorphous materials of all sorts, they were 1% high and 2% for 50 bond lengths, and 1% high and 13% for 53 coordination numbers. Between like materials the Tauc gap did no better than predicting no change. There were too few cases to judge dielectric constant κ. No formation energy or thermal conductivity was compared.", "properties": {"density": {"bar": "met", "least_change_taken_as_resolved": "10%"}, "Young's modulus": {"bar": "missed, with an error in a change of 20%, against a bar of 13% and 44% for predicting no change", "least_change_taken_as_resolved": "22%"}, "refractive index": {"bar": "missed, with an error in a change of 11%, against a bar of 3.5% and 22% for predicting no change", "least_change_taken_as_resolved": "13%"}, "mean bond length": {"bar": "missed, with an error in a change of 2.7% among films, against a bar of 2% and 22% for predicting no change", "least_change_taken_as_resolved": "4%"}, "mean coordination number": {"bar": "missed, with an error in a change of 13% (15% among films), against a bar of 10% and 69% for predicting no change", "least_change_taken_as_resolved": "17%"}}, "failed": {"Tauc gap, between like materials": "an error in a change of 29%, against a bar of 9% and 24% for predicting no change"}}, "atoms_in_the_cell": {"Ge": 23, "Sb": 22, "Se": 47, "Sn": 8}, "density_g_per_cm3": 5.237, "youngs_modulus_gpa": 23.05, "mean_coordination": 2.96, "mean_bond_length_angstrom": 2.645, "formation_energy_ev_per_atom": -0.137, "refractive_index": 4.026, "tauc_gap_ev": 0.865, "bulk_modulus_gpa": 18.447, "shear_modulus_gpa": 8.922, "hse06_gap_between_levels_at_gamma_ev": 0.905, "failures": ["It gave no response to a field. Its Born charges missed their sum rule by over 0.1 e an atom, as a stalled run's can, and it is left out."], "structure_from_the_learned_potential": {"cubic_cell_side_angstrom": 14.107, "positions_angstrom": {"Ge": [[0.181, 1.08, 7.193], [12.446, 1.211, 12.782], [9.153, 12.795, 3.625], [2.243, 8.845, 1.319], [10.032, 9.462, 2.586], [5.062, 10.004, 10.436], [7.73, 12.227, 8.788], [0.253, 1.056, 4.717], [9.03, 5.63, 7.976], [3.33, 5.656, 3.264], [4.404, 4.078, 10.077], [12.005, 1.223, 8.079], [9.319, 11.324, 13.726], [2.678, 4.107, 5.764], [9.931, 6.184, 4.578], [11.352, 3.083, 2.663], [7.26, 4.626, 3.299], [1.18, 11.931, 5.935], [6.253, 3.381, 7.231], [11.695, 13.301, 9.389], [10.77, 7.93, 13.704], [8.823, 3.185, 8.334], [9.661, 2.834, 6.023]], "Sb": [[12.332, 0.483, 3.099], [10.364, 9.264, 10.124], [11.722, 6.107, 7.483], [12.025, 11.036, 7.821], [13.378, 10.63, 0.686], [7.217, 6.768, 9.613], [2.369, 7.59, 8.247], [14.052, 0.584, 0.754], [13.455, 6.857, 12.672], [0.391, 8.376, 4.67], [12.803, 7.632, 9.921], [11.212, 8.285, 5.558], [8.945, 8.822, 7.314], [6.951, 10.763, 3.312], [5.942, 0.358, 3.231], [6.326, 7.976, 2.826], [4.745, 8.249, 0.427], [5.293, 13.366, 11.011], [2.68, 9.68, 5.79], [1.16, 3.199, 1.07], [1.989, 5.722, 11.957], [5.42, 11.348, 5.594]], "Se": [[3.654, 1.469, 1.246], [12.798, 4.386, 1.054], [10.673, 11.728, 1.778], [4.984, 5.388, 7.998], [9.5, 13.106, 10.349], [6.914, 13.618, 5.579], [6.735, 4.607, 11.07], [3.788, 11.337, 8.927], [4.234, 5.761, 0.902], [12.907, 11.805, 5.442], [1.225, 5.5, 9.506], [6.331, 9.481, 7.137], [4.957, 12.166, 2.321], [4.501, 11.213, 12.489], [2.058, 13.62, 4.411], [8.337, 2.485, 4.086], [7.445, 10.415, 10.536], [8.071, 13.939, 1.761], [9.497, 11.393, 7.013], [1.003, 9.165, 13.325], [12.223, 8.476, 1.736], [2.958, 0.325, 11.574], [10.792, 0.731, 6.061], [1.259, 6.942, 2.49], [8.586, 9.024, 0.535], [4.165, 7.888, 10.707], [7.875, 5.929, 5.778], [11.47, 4.352, 5.156], [1.011, 13.102, 8.074], [1.267, 3.242, 12.427], [1.354, 10.752, 2.437], [6.653, 0.519, 12.838], [10.234, 0.416, 13.274], [6.907, 3.353, 0.904], [4.454, 7.423, 4.523], [13.248, 13.619, 11.213], [0.537, 9.301, 9.16], [1.909, 2.558, 7.853], [11.381, 10.158, 12.637], [0.689, 6.45, 6.369], [0.961, 3.218, 4.123], [5.393, 1.89, 9.135], [9.702, 4.031, 12.857], [9.398, 5.716, 2.323], [9.571, 6.994, 11.088], [4.754, 2.637, 5.361], [11.341, 3.123, 9.301]], "Sn": [[3.85, 0.688, 7.117], [7.562, 5.62, 13.558], [12.478, 3.962, 12.406], [8.723, 1.78, 11.148], [2.054, 11.704, 11.012], [9.415, 2.337, 0.893], [2.671, 13.355, 0.149], [4.758, 2.452, 13.129]]}}, "structure_relaxed_by_dft": {"cubic_cell_side_angstrom": 14.19, "positions_angstrom": {"Ge": [[0.056, 1.121, 7.124], [12.571, 1.242, 12.767], [8.977, 12.709, 3.957], [2.225, 8.909, 1.263], [10.075, 9.437, 2.734], [5.021, 9.973, 10.598], [7.421, 12.002, 8.516], [0.214, 1.107, 4.636], [9.0, 5.414, 7.989], [3.486, 5.691, 3.321], [4.383, 4.344, 10.2], [12.008, 1.078, 8.132], [9.442, 11.426, 13.988], [2.686, 4.197, 5.706], [10.122, 6.171, 4.636], [11.567, 3.105, 2.631], [7.401, 4.702, 3.34], [1.144, 12.067, 5.936], [6.057, 3.378, 7.392], [11.813, 13.261, 9.488], [10.795, 7.987, 13.853], [8.45, 2.987, 8.254], [9.566, 2.678, 6.06]], "Sb": [[12.531, 0.45, 2.873], [10.408, 9.249, 10.056], [11.746, 5.717, 7.707], [12.174, 11.058, 7.822], [13.275, 10.676, 0.729], [7.312, 6.79, 9.608], [2.291, 7.788, 8.265], [0.088, 0.768, 0.651], [13.472, 6.929, 12.75], [0.504, 8.551, 4.569], [12.888, 7.644, 9.975], [11.537, 8.029, 5.978], [9.187, 8.729, 7.383], [6.641, 10.967, 3.469], [6.146, 0.543, 3.102], [6.333, 8.18, 2.829], [4.736, 8.288, 0.424], [5.329, 13.349, 11.192], [2.697, 9.823, 5.862], [1.268, 3.382, 0.972], [1.938, 5.847, 11.952], [5.05, 11.765, 5.662]], "Se": [[3.71, 1.677, 1.206], [12.905, 4.435, 0.941], [10.768, 11.716, 1.978], [5.013, 5.511, 8.036], [9.583, 13.19, 10.212], [6.984, 13.833, 5.478], [6.845, 4.63, 11.064], [3.636, 11.275, 9.143], [4.342, 5.79, 0.949], [12.953, 11.993, 5.448], [1.218, 5.555, 9.515], [6.26, 10.121, 7.214], [5.031, 12.494, 2.133], [4.491, 11.225, 12.658], [2.079, 13.778, 4.451], [8.463, 2.53, 3.975], [7.385, 10.486, 10.54], [8.346, 13.958, 1.899], [9.609, 11.3, 7.051], [0.87, 9.196, 13.414], [12.305, 8.458, 1.812], [2.999, 0.3, 11.639], [10.772, 0.62, 6.099], [1.395, 6.987, 2.579], [8.59, 9.138, 0.681], [4.277, 7.821, 10.962], [7.995, 6.008, 5.755], [11.458, 4.211, 5.379], [1.039, 13.273, 8.051], [1.358, 3.329, 12.426], [1.449, 10.832, 2.372], [6.7, 0.318, 13.017], [10.399, 0.38, 13.323], [7.131, 3.329, 0.847], [4.59, 7.445, 4.623], [13.345, 13.606, 11.346], [0.51, 9.43, 9.399], [1.765, 2.655, 7.749], [11.443, 10.219, 12.802], [0.751, 6.622, 6.364], [0.999, 3.271, 4.053], [5.088, 2.026, 9.246], [9.905, 4.044, 12.906], [9.538, 5.797, 2.378], [9.598, 7.031, 11.138], [4.779, 2.663, 5.412], [11.269, 2.813, 9.55]], "Sn": [[3.649, 0.721, 7.153], [7.752, 5.638, 13.502], [12.641, 3.993, 12.385], [9.028, 1.603, 10.967], [2.038, 11.781, 11.284], [9.663, 2.355, 0.795], [2.793, 13.579, 0.15], [5.087, 2.456, 13.225]]}}, "run_times": ["melt and quench on a learned NEP in LAMMPS, and an anneal on PET-MAD-S 1.6, 6 runs (100 atoms): 709 to 2,722 s each on 4 vCPUs (AMD EPYC, Intel Xeon).", "r²SCAN+rVV10 relaxation in VASP, 6 runs (100 atoms): 642 to 1,626 s each on 16 vCPUs (AMD EPYC, Intel Xeon).", "r²SCAN response to a field in VASP, 4 runs (100 atoms): 1,612 to 3,175 s each on 16 vCPUs (AMD EPYC, Intel Xeon).", "r²SCAN+rVV10 force constants in VASP, 3 runs (100 atoms): 409 to 612 s each on 16 vCPUs (AMD EPYC).", "r²SCAN+rVV10 elastic constants in VASP, 6 runs (100 atoms): 861 to 1,594 s each on 16 vCPUs (AMD EPYC, Intel Xeon).", "HSE06 levels in VASP, 4 runs (100 atoms): 160 to 326 s each on 16 vCPUs (AMD EPYC).", "r²SCAN optical spectrum in VASP, 4 runs (100 atoms): 430 to 587 s each on 16 vCPUs (AMD EPYC, Intel Xeon)."]}